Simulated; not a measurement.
{"material": "amorphous SiO₂/largely crystalline HfO₂ with an oxide layer of 75% La and 25% Sm", "family": "dipole layers between amorphous silica and largely crystalline hafnia", "design": {"dopant": "La", "codopant": "Sm", "share": 25}, "added_cations_1e14_per_cm2": {"La": 5.44, "Sm": 1.81}, "method": "Learned potentials made this structure. NEP89 quenched the two films, and PET-MAD relaxed them, and then, with every mass set to 25 u, melted the middle of the stack at 5000 K, held it at 3200 K for 4.5 ps, cooled it to 1400 K in 9 ps and then to 100 K, and relaxed it. r²SCAN in our DFT code at 500 eV (PAW, Γ point, dipole correction) then relaxed it for up to 12 steps, towards 0.12 eV/Å. Atoms tagged 0 stayed where the potentials put them, and those tagged 2 moved as one body. The undoped stacks' and crystalline oxides' values were calculated beforehand in our DFT code, with the same PAW files. A threshold shift is the vacuum step of a blank, which is the same stack with a layer of HfO₂, less this stack's. The learned potential is poor for open 4f shells, so it melted Y in place of Sm, and only the DFT relaxation tells the two apart. There Sm is trivalent, with its 4f electrons held in the core, so their levels are left out of the gap.", "check_against_measurements": "This method missed its check: for six elements, differences between mean shifts were 0.32 V off, where 0.25 was allowed and predicting no change gives 0.44. That supports a large change's direction, and not its size. The other quantities are unchecked. No measured shift was compared for Sm.", "limits": "There is no silicon channel, gate metal or fixed charge, and the layer was put at the interface by hand. The potentials have no explicit long-range electrostatics. PET-MAD's energies favour large dipoles more than r²SCAN's do, so it probably exaggerates differences between layers. The slab's free faces can set its gap. The melt's height is fixed by an assumed volume for each oxide, which the added thickness mostly repeats.", "note": "This is one small glass. Its step scatters from glass to glass by 0.6 to 1.2 V, depending on the layer, so only the mean of many is a prediction. A state's shares are as our DFT code divides it among the atoms, and another division would give other shares.", "caution": "Some of these results are doubtful; see the notes after them.", "zero_of_the_shifts": "The blank only adds HfO₂ to HfO₂, which should shift nothing, yet its vacuum step lies 0.26 ± 0.05 V from that of the stack with no layer, for an unknown cause. So the zero of these shifts is unsure by about that much, and those from the blank were mostly more negative than the measured ones.", "threshold_shift_of_all_cells_V": {"mean": -0.629, "standard_error": 0.072, "cells": 127, "mean_from_the_stack_with_no_layer": -0.373}, "r2SCAN": {"vacuum_step_hafnia_less_silica_eV": -1.257, "slab_gap_eV": 4.372, "highest_filled_state_shares": {"O": 0.95, "Si": 0.0, "Hf": 0.04, "La": 0.01, "Sm": 0.0}, "lowest_empty_state_shares": {"O": 0.51, "Si": 0.02, "Hf": 0.25, "La": 0.14, "Sm": 0.09}, "threshold_shift_V": -0.366, "largest_force_left_eV_per_angstrom": 0.095, "dopants": {"La": {"effective_coordination_number": 5.14, "oxygen_bond_angstrom": 2.39, "share_of_its_oxygens_on_Si": 0.53, "share_of_its_oxygens_on_Hf": 0.53}, "Sm": {"effective_coordination_number": 6.31, "oxygen_bond_angstrom": 2.339, "share_of_its_oxygens_on_Si": 0.69, "share_of_its_oxygens_on_Hf": 0.62}}, "Si_O_Si_bridges": 39, "oxygens_on_one_Si": 18, "O_O_bonds": 0}, "structure_from_the_learned_potentials": {"cell_angstrom": [10.5, 10.5, 29.0], "elements": "O Si O Si O O O Si Si Si Si O O O O O O O Si O O O O O O O O Si Si O O O Si Si Si Si O O O O O Si O Si Si O O Si O O O Si Si Si O O Si O O O O O O O O O O Si Si O O Si O O O O Hf O Hf O Hf O O O O O O O Hf O O O O Hf O Hf Hf Hf Hf Hf O O O O O O O O Hf Hf O O O O O O O O Hf Hf O O Hf O Hf O O Hf O Hf O Hf O O Hf O Hf O Hf Hf O Hf O O La O O O O La O Sm La La O O O La La O O O Sm O", "tags": "11100011011101111000110011011101001011001111000111100000000100000100000112211211111112122112122122112222121111211122211212222222211211212212112211111111111111111111", "positions_angstrom": [[7.826, 4.113, 11.799], [4.87, 9.289, 13.706], [6.947, 2.278, 10.133], [8.991, 2.382, 6.215], [5.299, 9.043, 7.114], [9.316, 6.219, 5.129], [4.989, 6.445, 11.428], [9.533, 9.749, 14.148], [4.609, 7.704, 7.697], [2.09, 2.578, 15.107], [6.956, 0.712, 14.039], [1.662, 9.984, 9.684], [9.418, 9.768, 7.477], [3.984, 8.566, 12.546], [6.89, 5.692, 9.533], [10.422, 3.608, 11.493], [4.369, 5.136, 9.371], [3.86, 3.095, 8.003], [1.38, 1.75, 6.574], [6.755, 5.609, 5.122], [1.569, 3.626, 16.217], [4.979, 7.669, 9.256], [10.026, 8.776, 5.128], [5.055, 3.831, 5.863], [6.263, 9.965, 13.226], [10.034, 0.279, 12.99], [8.08, 2.36, 7.569], [5.432, 6.222, 9.87], [9.304, 4.764, 11.449], [9.6, 5.843, 12.632], [10.437, 7.407, 7.327], [8.941, 8.248, 13.947], [5.292, 5.45, 5.795], [2.692, 6.386, 6.146], [2.586, 0.763, 9.274], [8.342, 5.941, 8.755], [5.236, 3.264, 11.905], [9.345, 5.382, 9.893], [0.071, 2.704, 6.488], [8.96, 0.892, 5.511], [2.089, 4.153, 9.693], [3.564, 7.182, 11.778], [1.736, 2.476, 13.536], [1.33, 8.629, 10.508], [9.948, 10.167, 5.978], [8.339, 5.241, 7.314], [8.464, 3.611, 5.296], [7.65, 1.448, 8.894], [1.151, 8.882, 12.103], [2.579, 7.562, 10.494], [8.285, 0.095, 14.855], [4.161, 2.634, 6.48], [5.199, 0.071, 7.629], [8.218, 5.172, 5.695], [0.951, 0.298, 5.976], [2.693, 2.35, 5.809], [10.4, 7.28, 5.696], [2.547, 5.174, 7.239], [3.906, 0.121, 8.608], [10.416, 8.298, 9.746], [8.208, 7.57, 8.596], [5.4, 6.366, 7.162], [3.919, 6.022, 5.112], [6.625, 0.3, 8.337], [1.715, 1.569, 8.138], [2.557, 1.544, 10.694], [4.995, 1.237, 6.503], [9.597, 8.398, 8.327], [3.162, 4.442, 8.567], [3.12, 7.67, 7.04], [1.366, 6.71, 5.294], [6.759, 2.875, 11.662], [7.258, 1.834, 12.906], [1.776, 9.825, 23.884], [1.777, 6.328, 23.888], [5.22, 4.247, 18.204], [4.012, 4.396, 19.824], [1.774, 2.825, 23.884], [4.036, 1.075, 19.665], [7.739, 4.536, 18.123], [1.364, 2.969, 18.512], [2.854, 9.941, 19.591], [2.783, 2.784, 20.045], [5.069, 6.284, 20.051], [5.368, 2.777, 20.223], [4.181, 4.578, 21.874], [2.969, 1.664, 17.86], [9.43, 4.583, 21.873], [2.927, 8.076, 23.46], [0.028, 4.603, 18.188], [5.42, 8.111, 18.185], [9.434, 8.075, 21.875], [2.741, 6.135, 12.695], [2.923, 1.076, 23.457], [6.702, 1.078, 22.071], [4.138, 7.696, 16.565], [0.341, 9.826, 22.355], [5.592, 6.327, 22.359], [6.54, 6.245, 18.322], [4.094, 8.32, 19.75], [9.427, 1.082, 21.872], [1.456, 4.578, 22.07], [9.467, 9.83, 23.823], [9.465, 2.83, 23.824], [8.068, 1.395, 18.017], [9.469, 6.327, 23.83], [0.063, 6.285, 20.266], [5.416, 6.073, 16.464], [4.16, 0.987, 16.177], [9.227, 4.684, 19.749], [6.706, 4.579, 22.068], [2.813, 7.564, 18.276], [0.11, 2.914, 20.181], [3.656, 9.65, 16.736], [4.177, 1.077, 21.874], [7.028, 6.327, 23.887], [4.218, 9.828, 23.832], [6.069, 1.063, 15.368], [6.781, 2.791, 18.636], [8.172, 1.078, 23.456], [8.037, 6.517, 19.716], [4.218, 6.325, 23.828], [8.177, 8.076, 23.458], [1.461, 8.077, 22.068], [2.923, 4.575, 23.458], [7.025, 2.829, 23.885], [6.708, 8.076, 22.07], [5.588, 2.828, 22.358], [7.027, 9.826, 23.885], [9.33, 1.054, 19.675], [0.084, 9.834, 20.224], [5.589, 9.826, 22.359], [0.088, 7.89, 18.056], [5.307, 9.906, 20.228], [0.338, 2.828, 22.355], [5.4, 1.19, 17.996], [8.175, 4.578, 23.458], [1.452, 1.077, 22.068], [1.021, 6.23, 17.42], [0.34, 6.328, 22.358], [8.111, 2.852, 20.097], [9.493, 8.07, 19.768], [4.183, 8.083, 21.877], [4.215, 2.827, 23.827], [7.098, 9.897, 17.377], [8.964, 0.825, 9.559], [8.284, 9.66, 19.278], [2.602, 4.817, 18.389], [7.707, 7.435, 17.085], [1.43, 9.891, 17.69], [3.889, 10.482, 14.213], [3.794, 4.57, 16.509], [3.03, 3.741, 11.691], [10.451, 1.479, 10.977], [5.208, 8.25, 14.898], [3.764, 2.823, 15.212], [0.449, 9.419, 14.954], [0.751, 6.947, 13.722], [8.085, 6.539, 15.144], [10.308, 6.268, 15.784], [2.604, 6.434, 15.963], [1.982, 1.031, 15.618], [1.77, 0.088, 13.543], [0.235, 1.287, 18.222]]}, "structure_after_r2SCAN": {"cell_angstrom": [10.5, 10.5, 29.0], "elements": "O Si O Si O O O Si Si Si Si O O O O O O O Si O O O O O O O O Si Si O O O Si Si Si Si O O O O O Si O Si Si O O Si O O O Si Si Si O O Si O O O O O O O O O O Si Si O O Si O O O O Hf O Hf O Hf O O O O O O O Hf O O O O Hf O Hf Hf Hf Hf Hf O O O O O O O O Hf Hf O O O O O O O O Hf Hf O O Hf O Hf O O Hf O Hf O Hf O O Hf O Hf O Hf Hf O Hf O O La O O O O La O Sm La La O O O La La O O O Sm O", "tags": "11100011011101111000110011011101001011001111000111100000000100000100000112211211111112122112122122112222121111211122211212222222211211212212112211111111111111111111", "positions_angstrom": [[7.612, 4.431, 11.665], [5.004, 9.629, 13.291], [6.977, 2.457, 9.97], [8.991, 2.382, 6.215], [5.299, 9.043, 7.114], [9.316, 6.219, 5.129], [5.051, 6.498, 11.424], [9.643, 10.037, 13.713], [4.609, 7.704, 7.697], [1.978, 2.842, 14.605], [7.093, 0.952, 13.664], [1.688, 9.824, 9.429], [9.418, 9.768, 7.477], [4.051, 8.779, 12.248], [6.861, 5.674, 9.455], [10.24, 3.91, 11.701], [4.309, 5.16, 9.438], [3.86, 3.095, 8.003], [1.38, 1.75, 6.574], [6.755, 5.609, 5.122], [1.451, 3.916, 15.67], [4.983, 7.675, 9.251], [10.026, 8.776, 5.128], [5.055, 3.831, 5.863], [6.401, 10.255, 12.763], [10.122, 0.521, 12.514], [8.08, 2.36, 7.569], [5.442, 6.234, 9.859], [9.124, 5.019, 11.49], [9.29, 6.163, 12.606], [10.437, 7.407, 7.327], [8.983, 8.583, 13.489], [5.292, 5.45, 5.795], [2.692, 6.386, 6.146], [2.547, 0.672, 9.238], [8.342, 5.941, 8.755], [5.236, 3.26, 11.79], [9.355, 5.438, 9.883], [0.071, 2.704, 6.488], [8.96, 0.892, 5.511], [2.058, 4.062, 9.656], [3.618, 7.286, 11.7], [1.633, 2.718, 13.043], [1.352, 8.558, 10.355], [9.948, 10.167, 5.978], [8.339, 5.241, 7.314], [8.464, 3.611, 5.296], [7.656, 1.447, 8.872], [1.223, 8.874, 11.924], [2.599, 7.472, 10.396], [8.407, 0.365, 14.486], [4.161, 2.634, 6.48], [5.199, 0.071, 7.629], [8.218, 5.172, 5.695], [0.951, 0.298, 5.976], [2.693, 2.35, 5.809], [10.4, 7.28, 5.696], [2.547, 5.174, 7.239], [3.906, 0.121, 8.608], [10.4, 8.211, 9.729], [8.208, 7.57, 8.596], [5.4, 6.366, 7.162], [3.919, 6.022, 5.112], [6.625, 0.3, 8.337], [1.715, 1.569, 8.138], [2.478, 1.375, 10.703], [4.995, 1.237, 6.503], [9.597, 8.398, 8.327], [3.162, 4.442, 8.567], [3.12, 7.67, 7.04], [1.366, 6.71, 5.294], [6.775, 3.051, 11.475], [7.487, 2.093, 12.614], [1.729, 10.308, 23.296], [1.73, 6.811, 23.3], [5.123, 4.624, 17.603], [3.966, 4.856, 19.228], [1.727, 3.308, 23.296], [3.984, 1.561, 19.086], [7.661, 5.003, 17.581], [1.306, 3.41, 17.945], [2.813, 10.442, 19.025], [2.738, 3.252, 19.478], [5.034, 6.729, 19.495], [5.333, 3.248, 19.652], [4.134, 5.061, 21.287], [2.953, 2.156, 17.272], [9.384, 5.066, 21.286], [2.88, 8.559, 22.872], [-0.038, 5.005, 17.659], [5.345, 8.56, 17.673], [9.387, 8.558, 21.287], [2.861, 6.276, 12.713], [2.876, 1.559, 22.869], [6.655, 1.561, 21.483], [4.077, 8.131, 16.097], [0.294, 10.309, 21.767], [5.545, 6.81, 21.771], [6.508, 6.724, 17.812], [4.026, 8.825, 19.217], [9.38, 1.565, 21.284], [1.409, 5.061, 21.482], [9.42, 10.313, 23.235], [9.418, 3.313, 23.236], [8.025, 1.848, 17.46], [9.422, 6.81, 23.242], [0.073, 6.773, 19.611], [5.362, 6.53, 15.959], [4.175, 1.396, 15.645], [9.155, 5.126, 19.175], [6.659, 5.062, 21.481], [2.733, 8.033, 17.814], [0.057, 3.364, 19.626], [3.64, 10.075, 16.199], [4.13, 1.56, 21.286], [6.981, 6.81, 23.3], [4.171, 10.311, 23.244], [6.149, 1.361, 14.927], [6.733, 3.239, 18.06], [8.126, 1.561, 22.868], [7.994, 6.956, 19.222], [4.171, 6.808, 23.24], [8.13, 8.56, 22.871], [1.414, 8.56, 21.48], [2.876, 5.058, 22.87], [6.978, 3.312, 23.298], [6.661, 8.559, 21.482], [5.541, 3.312, 21.77], [6.98, 10.309, 23.297], [9.279, 1.522, 19.102], [0.031, 10.311, 19.652], [5.542, 10.309, 21.771], [-0.01, 8.459, 17.516], [5.267, 10.392, 19.652], [0.291, 3.311, 21.767], [5.358, 1.629, 17.438], [8.128, 5.061, 22.87], [1.405, 1.56, 21.48], [0.94, 6.733, 17.112], [0.293, 6.811, 21.771], [8.053, 3.315, 19.533], [9.396, 8.568, 19.197], [4.136, 8.566, 21.289], [4.168, 3.31, 23.239], [7.032, 10.305, 16.874], [8.959, 0.861, 9.564], [8.192, 10.155, 18.811], [2.523, 5.291, 17.838], [7.656, 7.918, 16.656], [1.37, 10.346, 17.107], [4.059, 10.872, 13.708], [3.691, 4.991, 15.867], [3.144, 3.932, 11.656], [10.476, 2.023, 10.659], [5.358, 8.691, 14.55], [3.656, 3.155, 14.573], [0.52, 9.683, 14.546], [0.712, 7.175, 13.572], [7.943, 6.941, 14.624], [10.182, 6.663, 15.517], [2.45, 6.957, 15.53], [1.994, 1.304, 15.091], [1.941, 0.311, 12.926], [0.186, 1.747, 17.656]]}, "notes_on_the_results": {"known_limit": "Where our DFT code holds a lanthanide's 4f shell in the core, it uses pslibrary's PAW files with an added f projector. That projector was set by agreement with VASP, so a repeat in VASP isn't wholly independent. "}, "run_times": ["melt and quench of 2 cells with the learned potential PET-MAD, 64 runs (164 atoms): 2,258 to 6,462 s each on 4 vCPUs (AMD EPYC, Intel Xeon).", "r²SCAN relaxation in our DFT code, 128 runs (164 atoms): 135 to 974 s each on 16 vCPUs (AMD EPYC, Intel Xeon).", "HSE06 single point in our DFT code, 4 runs (164 atoms): 419 to 680 s each on 16 vCPUs (AMD EPYC, Intel Xeon)."]}